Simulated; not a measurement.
{"formula": "Li2PuBr6", "space_group": "P-31c", "property": "magnetic ordering temperature, exchange couplings and magnons", "method": {"name": "r²SCAN+rVV10 fit to collinear orders' energies, with a classical Monte Carlo", "program": "The DFT code and UppASD 6.0.2", "known_error": "Our tests had too few crystals with such spins to give its error."}, "notes": ["These values belong to the calculated collinear order, which may well not be the real one, and another order would have others.", "The couplings are from the energies of collinear orders, with the relaxed crystal held. 9 runs were made, in cells of up to 36 atoms. The k-meshes have 24 to 48 points. The order's distortion, which is averaged out of the structure, is left out of these runs too. It lowers the calculated order, so the model can understate that order's stability and its ordering temperature.", "The Curie–Weiss temperature is much rougher than an ordering temperature, and can have the wrong sign where couplings compete.", "With the same couplings, quantum spins S would have mean-field and Curie–Weiss temperatures (S + 1)/S times as large as these classical ones.", "The remaining notes are on the crystal's structure and ground state.", "A partly filled 5f shell has several states in r²SCAN, and a calculation can end in one that is up to 0.1 eV per atom above the lowest, with another gap and another ranking of the magnetic orders.", "r²SCAN puts the filled 5f levels of plutonium too high and the empty ones too low, so the real gap may be much wider than r²SCAN's, as it was by 1.5 to 2 eV in our tests of three dioxides.", "With spin–orbit coupling a gap in r²SCAN+rVV10 is usually too narrow, so it needn't be nearer the real one than the gap without.", "r²SCAN+rVV10 can choose the wrong magnetic order, or give one to a crystal that really has none."], "caution": "Some of these results are doubtful; see the notes after them.", "structure": {"cell": {"a": 6.823, "c": 12.508}, "sites": [["Li", "2a", 0, 0, 0.25], ["Li", "2c", "1/3", "2/3", 0.25], ["Pu", "2d", "2/3", "1/3", 0.25], ["Br", "12i", -0.0024, 0.3306, 0.6273]], "relaxed_in": "r²SCAN+rVV10", "starting_structure": "a guess, made by putting other elements into another crystal's structure, and relaxing or resizing it with learned potentials"}, "values": {"curie_temperature_K": null}, "ground_state": {"method": "r²SCAN+rVV10", "program": "dft", "energy_above_hull_meV_per_atom": 0, "magnetic_order": "ferromagnetic", "kind_of_order_is_decided_in_this_method": false}, "notes_on_the_results": {"notes": ["The fit is too poor for any of the figures below to be given as a value. Such a misfit comes from couplings of more than two spins, from orbitals that are filled differently in different orders, or from longer couplings than could be fitted.", "They are fitted to E = −Σ J e·e over pairs of unit vectors, so a positive J favours parallel spins. There are 2 couplings, out to 7.4 Å, which take in those of longer bonds. Of the couplings, 1 is too small to tell from none, and taken as none. The fit misses the energies by 14 meV per spin, where those energies span 43 meV per spin. The spins are Pu 4.0 μB, by the orders' net moments. Spin–orbit coupling is left out, and the functional describes the f moments of Pu badly, so what follows may be far from the truth.", "The chief couplings in meV, each with the first atom's number of such neighbours: Pu–Pu −2.33 (6 at 7.39 Å).", "All of one atom's couplings add up to: Pu −14.0 meV.", "Cooled in UppASD, the model ends in another collinear order, 14 meV per spin below this order. In that state the Pu–Pu pairs at 7.39 Å that are parallel in this order have a mean cosine of −1.00. The gain is under twice what the fit misses its own energies by, so it doesn't show which state is really lower.", "In a classical Monte Carlo (UppASD) the cooled state orders at 39 K, against 54 K in mean field. That state isn't the collinear order that was calculated. The Curie–Weiss temperature is −54 K for these classical spins.", "The remaining notes are on the crystal's structure and ground state.", "The ground state's moments on plutonium are the spins alone, without the orbital moments that spin–orbit coupling brings. The real moments on plutonium, and their order, may be quite different, or they may vanish.", "The magnetic order is undecided, since the lowest states are too close to rank with confidence.", "The gap depends on the order: in r²SCAN+rVV10 and on the same k-points, another state, with opposed spins and no net moment, has a gap that is 0.05 eV wider.", "A distortion to a lower symmetry strains the crystal by up to 1.2% and shifts atoms by up to 0.02 Å, which is averaged out in the structure that is given."]}, "run_times": {"this_property": ["r²SCAN+rVV10 single point, 9 runs (spin-polarised): from 43 s (18 atoms, 48 k-points) to 9.1 min (36 atoms, 48 k-points) on 16 vCPUs, summing to 30 min.", "UppASD, classical Heisenberg Monte Carlo temperature scan with the model's ground state (4 spins and 12 couplings per cell, supercells of some thousands of spins): 29 s on 16 vCPUs (AMD EPYC).", "Together these used 8.0 vCPU-hours."]}}